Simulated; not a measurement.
{"material": "amorphous SiO₂/largely crystalline HfO₂ with an oxide layer of 50% Gd and 50% Ge", "family": "dipole layers between amorphous silica and largely crystalline hafnia", "design": {"dopant": "Ge", "codopant": "Gd", "share": 50}, "added_cations_1e14_per_cm2": {"Gd": 3.63, "Ge": 3.63}, "method": "Learned potentials made this structure. NEP89 quenched the two films, and PET-MAD relaxed them, and then, with every mass set to 25 u, melted the middle of the stack at 5000 K, held it at 3200 K for 4.5 ps, cooled it to 1400 K in 9 ps and then to 100 K, and relaxed it. r²SCAN in VASP at 420 eV (PAW, Γ point, dipole correction) then relaxed it for up to 12 steps, towards 0.12 eV/Å. Atoms tagged 0 stayed where the potentials put them, and those tagged 2 moved as one body. A threshold shift is the vacuum step of a blank, which is the same stack with a layer of HfO₂, less this stack's. The learned potential is poor for open 4f shells, so it melted Y in place of Gd, and only the DFT relaxation tells the two apart. There Gd is trivalent, with its 4f electrons held in the core, so their levels are left out of the gap. Our DFT code has no PAW file of Eu, Gd or Yb with 4f in the core, so VASP calculated these cells. The undoped ones are our DFT code's.", "check_against_measurements": "This method missed its check: for six elements, differences between mean shifts were 0.32 V off, where 0.25 was allowed and predicting no change gives 0.44. That supports a large change's direction, and not its size. The other quantities are unchecked. Measured with Gd alone, in other stacks: about −0.35 V from a cap of unknown dose, though +0.11 V without the gate's silicon overlayer (Caraveo-Frescas et al., Applied Physics Letters, 2012). No measured shift was compared for Ge.", "limits": "There is no silicon channel, gate metal or fixed charge, and the layer was put at the interface by hand. The potentials have no explicit long-range electrostatics. PET-MAD's energies favour large dipoles more than r²SCAN's do, so it probably exaggerates differences between layers. The slab's free faces can set its gap. The melt's height is fixed by an assumed volume for each oxide, which the added thickness mostly repeats.", "note": "This is one small glass. Its step scatters from glass to glass by 0.6 to 1.2 V, depending on the layer, so only the mean of many is a prediction. A state's shares are of its weight inside VASP's PAW spheres, and another division would give other shares.", "zero_of_the_shifts": "The blank only adds HfO₂ to HfO₂, which should shift nothing, yet its vacuum step lies 0.26 ± 0.05 V from that of the stack with no layer, for an unknown cause. So the zero of these shifts is unsure by about that much, and those from the blank were mostly more negative than the measured ones.", "threshold_shift_of_all_cells_V": {"mean": -0.28, "standard_error": 0.069, "cells": 125, "mean_from_the_stack_with_no_layer": -0.024}, "r2SCAN": {"vacuum_step_hafnia_less_silica_eV": -3.423, "slab_gap_eV": 2.843, "highest_filled_state_shares": {"Si": 0.01, "O": 0.97, "Hf": 0.0, "Gd": 0.02, "Ge": 0.0}, "lowest_empty_state_shares": {"Si": 0.0, "O": 0.13, "Hf": 0.87, "Gd": 0.0, "Ge": 0.0}, "threshold_shift_V": 1.118, "largest_force_left_eV_per_angstrom": 0.398, "dopants": {"Gd": {"effective_coordination_number": 4.71, "oxygen_bond_angstrom": 2.242, "share_of_its_oxygens_on_Si": 0.37, "share_of_its_oxygens_on_Hf": 0.53}, "Ge": {"effective_coordination_number": 4.02, "oxygen_bond_angstrom": 1.762, "share_of_its_oxygens_on_Si": 0.38, "share_of_its_oxygens_on_Hf": 0.38}}, "Si_O_Si_bridges": 41, "oxygens_on_one_Si": 14, "O_O_bonds": 0}, "structure_from_the_learned_potentials": {"cell_angstrom": [10.5, 10.5, 29.0], "elements": "Si O Si Si Si O O Si O O Si O O O O O Si O Si O O O O Si O Si Si O O O O Si O O O Si Si Si O O O Si Si Si Si O Si O O O O O O Si O O Si O O O O O O O O O Si O O Si O O Hf Hf O O O O Hf O Hf O O O O O O O Hf O O O O Hf Hf O O O Hf Hf O O Hf Hf O O O Hf O O O O O O O Hf Hf O Hf O O O O O O O O Hf O Hf O Hf Hf O O Hf O Hf O Hf O Hf Hf O Gd O Ge Gd O O Ge O O Gd Ge O O O O O O Gd O O O Ge", "tags": "0001010000011000011101010110001101000011101101101010110000110100111010112122212111221112112122221221222122112211222122111122111212112112212211111111111111111111111111", "positions_angstrom": [[4.517, 4.554, 6.093], [3.075, 4.313, 6.787], [4.161, 9.939, 6.111], [6.896, 8.278, 12.171], [8.043, 7.101, 6.176], [4.192, 0.637, 10.145], [4.951, 3.144, 5.437], [3.866, 0.668, 8.591], [1.1, 3.578, 8.454], [8.564, 9.489, 8.542], [5.426, 1.963, 6.454], [8.83, 3.204, 18.404], [2.414, 7.107, 11.378], [9.339, 2.092, 8.182], [1.422, 2.11, 6.346], [8.844, 5.83, 5.58], [1.598, 0.598, 6.927], [6.539, 9.062, 13.507], [10.407, 4.584, 11.472], [7.243, 9.185, 10.84], [9.036, 8.365, 6.238], [6.763, 4.833, 11.788], [6.899, 2.22, 7.02], [0.902, 8.779, 17.251], [2.257, 0.732, 8.405], [5.673, 5.773, 11.141], [8.669, 9.61, 10.179], [7.51, 6.721, 7.674], [4.508, 1.939, 7.808], [8.569, 0.456, 6.285], [10.011, 6.049, 10.97], [9.719, 7.426, 11.752], [5.689, 4.797, 7.2], [4.187, 5.088, 11.464], [2.621, 10.382, 5.891], [6.006, 6.187, 7.973], [9.541, 4.578, 6.295], [8.461, 1.982, 6.8], [5.727, 1.96, 11.836], [5.772, 5.977, 9.532], [9.825, 8.556, 10.619], [9.264, 9.726, 7.075], [2.726, 5.554, 11.863], [3.379, 10.083, 13.981], [1.624, 3.633, 6.9], [0.393, 1.838, 12.337], [9.493, 0.975, 12.42], [5.227, 0.574, 5.639], [5.684, 7.261, 11.798], [0.638, 4.596, 6.036], [0.346, 7.634, 12.929], [5.017, 7.252, 7.252], [9.142, 0.504, 10.884], [4.366, 1.212, 11.649], [9.304, 4.631, 7.929], [4.519, 5.859, 5.102], [5.155, 7.275, 5.625], [0.322, 10.137, 7.119], [7.5, 4.801, 15.966], [3.152, 2.256, 12.057], [6.736, 7.377, 5.241], [8.846, 8.119, 15.17], [4.384, 8.617, 5.204], [4.37, 9.854, 7.75], [2.682, 8.65, 13.73], [9.804, 3.543, 10.394], [1.947, 7.53, 12.896], [8.979, 3.137, 5.778], [4.208, 10.439, 12.661], [10.008, 3.449, 8.814], [1.547, 4.51, 11.502], [4.445, 4.411, 15.699], [3.697, 2.878, 22.377], [1.97, 3.722, 19.413], [8.941, 1.467, 21.892], [3.7, 1.506, 23.852], [1.95, 3.996, 22.075], [0.755, 9.345, 15.739], [0.199, 2.881, 22.373], [5.539, 1.485, 17.685], [5.396, 1.71, 19.667], [0.11, 2.946, 20.293], [5.446, 1.467, 21.891], [3.695, 6.765, 23.823], [9.765, 2.733, 15.356], [7.212, 8.382, 20.185], [5.42, 4.043, 18.1], [1.952, 9.252, 22.063], [5.3, 4.987, 19.919], [0.576, 5.343, 19.826], [7.198, 4.326, 23.896], [10.438, 0.166, 19.997], [3.694, 4.323, 23.898], [0.201, 8.136, 22.344], [5.446, 5.474, 23.461], [8.946, 3.993, 22.081], [4.237, 0.042, 19.614], [3.704, 9.562, 23.882], [8.951, 0.211, 23.469], [9.082, 9.082, 19.566], [5.446, 3.994, 22.086], [0.2, 4.326, 23.89], [7.201, 8.132, 22.348], [1.951, 0.085, 19.982], [0.197, 6.766, 23.815], [5.443, 6.721, 21.869], [3.463, 8.162, 20.203], [9.07, 4.895, 19.544], [5.455, 9.25, 22.066], [1.95, 6.725, 21.865], [9.743, 4.387, 12.946], [6.876, 7.275, 16.454], [7.195, 1.508, 23.853], [0.202, 9.563, 23.882], [0.2, 1.507, 23.843], [3.836, 0.164, 17.239], [3.702, 8.133, 22.345], [7.195, 6.766, 23.824], [8.714, 6.35, 16.208], [3.234, 5.378, 19.884], [5.362, 9.315, 17.624], [1.488, 7.294, 17.591], [8.942, 6.722, 21.866], [7.204, 9.562, 23.887], [6.158, 2.4, 15.294], [9.892, 8.885, 17.812], [0.361, 8.142, 20.25], [1.949, 5.474, 23.454], [2.224, 0.698, 14.22], [7.195, 2.879, 22.378], [8.028, 0.201, 19.004], [5.561, 5.833, 16.793], [8.948, 5.473, 23.456], [4.038, 3.045, 20.235], [8.409, 0.162, 15.85], [5.453, 0.211, 23.47], [1.954, 1.469, 21.89], [9.014, 1.715, 19.785], [8.95, 9.251, 22.064], [1.953, 0.212, 23.468], [7.139, 2.448, 20.316], [1.863, 6.848, 19.608], [5.337, 8.535, 19.397], [5.379, 6.636, 18.761], [8.051, 2.376, 16.408], [7.238, 5.123, 20.237], [9.633, 9.665, 15.021], [6.77, 3.182, 13.114], [1.68, 3.516, 14.234], [2.472, 6.038, 13.489], [1.873, 2.068, 13.202], [8.979, 6.237, 18.165], [3.424, 1.924, 16.465], [6.614, 9.226, 15.573], [4.886, 2.871, 16.435], [8.268, 7.406, 12.432], [4.012, 6.836, 16.301], [4.258, 9.976, 15.365], [8.35, 1.846, 13.074], [0.014, 5.492, 15.434], [2.042, 9.758, 18.016], [2.422, 5.492, 15.869], [9.848, 10.174, 13.373], [1.994, 4.296, 17.63], [2.173, 1.694, 19.045], [10.477, 4.0, 14.492]]}, "structure_after_r2SCAN": {"cell_angstrom": [10.5, 10.5, 29.0], "elements": "Si O Si Si Si O O Si O O Si O O O O O Si O Si O O O O Si O Si Si O O O O Si O O O Si Si Si O O O Si Si Si Si O Si O O O O O O Si O O Si O O O O O O O O O Si O O Si O O Hf Hf O O O O Hf O Hf O O O O O O O Hf O O O O Hf Hf O O O Hf Hf O O Hf Hf O O O Hf O O O O O O O Hf Hf O Hf O O O O O O O O Hf O Hf O Hf Hf O O Hf O Hf O Hf O Hf Hf O Gd O Ge Gd O O Ge O O Gd Ge O O O O O O Gd O O O Ge", "tags": "0001010000011000011101010110001101000011101101101010110000110100111010112122212111221112112122221221222122112211222122111122111212112112212211111111111111111111111111", "positions_angstrom": [[4.517, 4.554, 6.093], [3.075, 4.313, 6.787], [4.161, 9.939, 6.111], [7.057, 8.144, 12.154], [8.043, 7.101, 6.176], [4.312, 0.567, 10.11], [4.951, 3.144, 5.437], [3.866, 0.668, 8.591], [1.1, 3.578, 8.454], [8.564, 9.489, 8.542], [5.426, 1.963, 6.454], [9.227, 2.463, 18.102], [2.568, 6.884, 11.126], [9.339, 2.092, 8.182], [1.422, 2.11, 6.346], [8.844, 5.83, 5.58], [1.598, 0.598, 6.927], [6.815, 8.873, 13.549], [10.576, 4.471, 11.407], [7.326, 9.123, 10.86], [9.036, 8.365, 6.238], [6.97, 4.778, 11.707], [6.899, 2.22, 7.02], [1.333, 8.073, 16.888], [2.257, 0.732, 8.405], [5.819, 5.686, 11.118], [8.729, 9.578, 10.167], [7.51, 6.721, 7.674], [4.508, 1.939, 7.808], [8.569, 0.456, 6.285], [10.23, 5.941, 10.875], [9.883, 7.335, 11.595], [5.689, 4.797, 7.2], [4.381, 4.914, 11.446], [2.621, 10.382, 5.891], [6.006, 6.187, 7.973], [9.541, 4.578, 6.295], [8.461, 1.982, 6.8], [6.065, 1.93, 11.628], [5.815, 5.979, 9.535], [9.913, 8.504, 10.497], [9.264, 9.726, 7.075], [2.887, 5.368, 11.705], [3.675, 9.924, 13.778], [1.624, 3.633, 6.9], [0.616, 1.702, 12.276], [9.716, 0.848, 12.451], [5.227, 0.574, 5.639], [5.812, 7.146, 11.845], [0.638, 4.596, 6.036], [0.554, 7.576, 12.73], [5.017, 7.252, 7.252], [9.2, 0.449, 10.948], [4.693, 1.166, 11.551], [9.304, 4.631, 7.929], [4.519, 5.859, 5.102], [5.155, 7.275, 5.625], [0.322, 10.137, 7.119], [7.919, 4.618, 15.58], [3.468, 2.181, 11.985], [6.736, 7.377, 5.241], [9.109, 7.695, 14.897], [4.384, 8.617, 5.204], [4.37, 9.854, 7.75], [2.984, 8.573, 13.263], [9.831, 3.455, 10.404], [2.15, 7.412, 12.622], [8.979, 3.137, 5.778], [4.659, 10.45, 12.634], [10.008, 3.449, 8.814], [1.709, 4.314, 11.374], [4.928, 3.975, 15.314], [4.104, 2.018, 21.974], [2.413, 2.916, 19.081], [9.347, 0.608, 21.489], [4.106, 0.646, 23.449], [2.356, 3.136, 21.672], [1.149, 8.738, 15.41], [0.605, 2.022, 21.97], [5.819, 0.808, 17.429], [5.849, 0.762, 19.374], [0.575, 1.997, 19.92], [5.852, 0.608, 21.488], [4.102, 5.906, 23.42], [10.473, 2.528, 15.359], [7.57, 7.547, 19.83], [5.902, 3.473, 17.634], [2.359, 8.393, 21.66], [5.685, 4.193, 19.544], [0.964, 4.456, 19.582], [7.604, 3.467, 23.493], [10.791, -0.736, 19.58], [4.101, 3.464, 23.495], [0.607, 7.276, 21.941], [5.852, 4.614, 23.058], [9.353, 3.133, 21.678], [4.482, -0.719, 19.5], [4.11, 8.702, 23.479], [9.357, -0.648, 23.066], [9.451, 8.136, 19.162], [5.852, 3.134, 21.683], [0.606, 3.467, 23.487], [7.607, 7.273, 21.945], [2.309, -0.698, 19.643], [0.603, 5.906, 23.412], [5.85, 5.861, 21.466], [3.822, 7.297, 19.826], [9.434, 4.122, 19.281], [5.861, 8.391, 21.664], [2.356, 5.866, 21.462], [9.988, 4.268, 12.916], [7.363, 6.972, 16.638], [7.601, 0.648, 23.45], [0.608, 8.704, 23.479], [0.606, 0.647, 23.44], [4.009, -0.199, 17.029], [4.108, 7.274, 21.942], [7.601, 5.907, 23.421], [9.139, 6.093, 16.129], [3.667, 4.516, 19.748], [5.478, 8.781, 17.434], [2.028, 6.639, 17.231], [9.348, 5.863, 21.463], [7.611, 8.703, 23.484], [6.54, 1.91, 15.086], [10.269, 7.953, 17.37], [0.772, 7.258, 19.851], [2.356, 4.614, 23.051], [2.482, 0.508, 14.046], [7.602, 2.02, 21.976], [8.377, -0.702, 18.696], [6.087, 5.378, 16.45], [9.354, 4.614, 23.053], [4.52, 2.191, 19.797], [8.933, -0.3, 15.762], [5.859, -0.648, 23.068], [2.36, 0.61, 21.487], [9.413, 0.852, 19.364], [9.356, 8.391, 21.661], [2.36, -0.648, 23.065], [7.577, 1.598, 19.949], [2.272, 5.925, 19.208], [5.658, 7.769, 19.048], [5.681, 5.879, 18.454], [8.581, 1.87, 15.915], [7.598, 4.274, 19.953], [10.008, 9.172, 14.776], [7.022, 3.118, 13.047], [2.068, 3.422, 14.016], [2.627, 5.942, 13.299], [2.155, 1.912, 13.066], [9.339, 5.642, 18.107], [3.763, 1.611, 16.272], [6.939, 8.898, 15.624], [5.283, 2.452, 16.179], [8.438, 7.258, 12.274], [4.649, 6.464, 15.83], [4.416, 9.639, 15.201], [8.682, 1.717, 13.325], [0.431, 5.327, 15.339], [2.345, 9.079, 17.709], [2.947, 5.144, 15.565], [10.118, 9.964, 13.235], [2.541, 3.977, 17.497], [2.611, 0.894, 18.584], [10.86, 3.857, 14.386]]}, "run_times": ["melt and quench of 2 cells with the learned potential PET-MAD, 64 runs (166 atoms): 2,104 to 4,694 s each on 4 vCPUs (AMD EPYC, Intel Xeon).", "r²SCAN relaxation in VASP, 128 runs (166 atoms): 551 to 18,823 s each on 16 vCPUs (AMD EPYC, Intel Xeon).", "HSE06 single point in VASP, 4 runs (166 atoms): 1,430 to 2,333 s each on 16 vCPUs (AMD EPYC, Intel Xeon)."]}